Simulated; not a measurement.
{"formula": "MgTi2O4", "space_group": "I4_1/a", "property": "relaxed structure and formation energy", "method": {"name": "r²SCAN+U (U = 1.4 eV on Ti)", "program": "dft", "known_error": "On oxides and halides with a U in our tests, it missed measured formation enthalpies by 0.03 eV per atom and volumes by 1% on average. Its competing phases and elements may have used any of our builds. Put on one zero, their energies agreed within 0.13 meV per atom in nine of ten, but about one magnetic run in fifty ended in another state."}, "notes": ["A learned potential took the relaxation's first steps, and DFT finished it. No distortion of lower symmetry was looked for, except any that an order of spins or orbitals brings, so the crystal may be unstable against one.", "The hull is built from a list of measured and predicted phases of these elements, in the same method. Most of those were relaxed by a learned potential and then loosely by DFT, which in a few left the potential's cell as it was.", "The energies of the metals with a U, and of O₂, F₂ and Cl₂, each have a shift that is fitted to measured formation enthalpies.", "The formation energy is relative to hcp Mg, Ti's fitted energy and O₂'s fitted energy.", "Its gap is called direct or indirect in the zone of the magnetic cell, which is twice as large as the crystal's primitive cell and folds its bands.", "In our tests on six oxides and oxyhalides of Ti or V with one d electron, the gap in r²SCAN with a U was 0.1 to 0.7 eV too narrow in three, but about 0.8 too wide in the three whose measured gaps are only 0.1 to 0.2 eV.", "r²SCAN+U can choose the wrong magnetic order, or give one to a crystal that really has none.", "A U can give moments to a compound with one d electron that really has none, as it does the metal SrVO₃, and VO₂, whose ions really pair.", "With a U, an order of the d orbitals can distort a crystal far more than it really does."], "caution": "Some of these results are doubtful; see the notes after them.", "values": {"formation_energy_eV_per_atom": -3.13, "energy_above_hull_meV_per_atom": 0, "band_gap_eV": 0.96, "gap_is_direct": false, "least_direct_gap_eV": 0.98, "density_g_per_cm3": 3.89, "volume_Å3_per_atom": 11.23, "magnetic_order": "antiferromagnetic", "kind_of_order_is_decided_in_this_method": true, "net_moment_μB_per_formula_unit": 0.0, "dimensions_of_bonding": 3, "is_polar": false, "nearest_neighbours_Å": {"Mg–O": 1.99, "Ti–O": 2.0}, "neighbours": {"Mg": "4 O at 1.99 Å [MgO₄ tetrahedron]", "Ti": "6 O (2 at 2.00, 2 at 2.10 and 2 at 2.11 Å) [TiO₆ octahedron, angles 85 to 95°]", "O": "1 Mg at 1.99 Å and 3 Ti (1 at 2.00, 1 at 2.10 and 1 at 2.11 Å)"}, "shortest_distances_of_other_pairs_Å": {"Ti–Ti": 3.02, "Mg–Ti": 3.54, "Mg–Mg": 3.71}, "lowest_mixture_of_other_formulas": [{"formula": "Ti2O3", "space_group": "Immm", "share_of_atoms": 0.714, "formation_energy_eV_per_atom": -3.146, "structure_is_from": "OQMD"}, {"formula": "MgO", "space_group": "Fm-3m", "share_of_atoms": 0.286, "formation_energy_eV_per_atom": -3.047, "structure_is_from": "the Materials Project"}], "energy_above_that_mixture_meV_per_atom": -13}, "measured": ["Measured at an unlisted temperature, in space group Fd-3m: a = 8.474 Å (Lecerf, Annales de Chimie (Paris), page 513, 1962; COD 1541493). The relaxed volume is 3.4% larger. Only the cell is compared, since that entry's coordinates are uncertain. The relaxed crystal is less symmetric than the measured one: its cell's shape differs by strains of up to 0.7%.", "Measured on MgTi2O4 (spinel, Fd-3m): density 4.05 g/cm³ (pycnometry)."], "structure": {"origin_choice": 2, "cell": {"a": 6.039, "c": 8.625}, "sites": [["Mg", "4a", 0, 0.25, 0.125], ["Ti", "8d", 0, 0, 0.5], ["O", "16f", 0.0117, 0.0211, 0.7442]], "relaxed_in": "r²SCAN+U (U = 1.4 eV on Ti)", "before_relaxation": {"source": "a calculated one from the Materials Project", "space_group": "Fd-3m", "origin_choice": 2, "cell": {"a": 8.493}, "sites": [["Mg", "8a", 0.125, 0.125, 0.125], ["Ti", "16d", 0.5, 0.5, 0.5], ["O", "32e", 0.258, 0.258, 0.258]]}}, "notes_on_the_results": {"notes": ["The crystal's relaxation began in space group Fd-3m with 14 atoms in the primitive cell, and didn't keep that symmetry.", "Through its 4 O, Mg shares corners with 12 Ti. Through its 6 O, Ti shares edges with 6 Ti, and corners with 6 Mg.", "Another structure of this formula, one from the Materials Project in space group P4_1, is level with the crystal, and has nearly the same volume.", "Occupations of the d shells' natural orbitals, out of 1 for each spin, with U = 1.4 eV on Ti: Ti, majority 0.94, 0.25, 0.20, 0.13, 0.11 and minority 0.23, 0.19, 0.12, 0.10, 0.08.", "The electrons with a U may settle in several states, and this is the lowest that a search found in this cell. The orbitals with a U have less symmetry than the starting structure, and the atoms were free to follow."]}, "run_times": {"relaxation_and_ground_state": ["r²SCAN+U single point (14 atoms, 4×4×4 k-mesh, spin-polarised): 35 s on 4 vCPUs (AMD EPYC 9R45).", "r²SCAN+U search for the lowest filling of the orbitals, 3 runs (spin-polarised, light settings): from 44 s (28 atoms, 8 k-points) to 4.5 min (14 atoms, 16 k-points) on 4 vCPUs, summing to 7.4 min.", "r²SCAN+U single point, 4 runs (14 atoms): from 13 s (5×5×5 k-mesh, light settings) to 45 s (4×4×4 k-mesh, spin-polarised) on 4 vCPUs, summing to 1.9 min.", "r²SCAN+U single point, 13 runs (spin-polarised): from 9 s (28 atoms, 18 k-points, light settings) to 40 s (14 atoms, 6×6×6 k-mesh) on 16 vCPUs, summing to 3.8 min.", "r²SCAN+U relaxation, 4 runs (spin-polarised): from 23 s (14 atoms, 6×6×6 k-mesh, 2 steps) to 83 s (28 atoms, 108 k-points, 7 steps) on 16 vCPUs, summing to 3.1 min.", "r²SCAN+U relaxation (14 atoms, 5×5×5 k-mesh, spin-polarised, 22 steps): 6.3 min on 4 vCPUs (Intel Xeon 6975P-C).", "r²SCAN+U single point with band energies, 3 runs (28 atoms, 108 k-points, spin-polarised): from 43 s (bands at 15 k-points) to 94 s (bands at 239 k-points) on 16 vCPUs, summing to 3.2 min.", "Together these used 3.8 vCPU-hours."]}}